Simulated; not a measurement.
{"formula": "LaGaOSe2", "space_group": "Pca2_1", "property": "band gap", "method": {"name": "HSE06, without phonons or spin–orbit coupling, but for the values that name the coupling", "program": "dft", "known_error": "In our tests on 150 semiconductors to which it gave 1 to 4 eV, HSE06 missed the measured gap by 0.3 eV on average, and was up to about 1 eV too narrow in ionic ones."}, "notes": ["The change that spin–orbit coupling makes to the gap is from HSE06 made self-consistent with it.", "In our tests on 16 gaps under 4 eV, HSE06 with the coupling was 0.2 eV narrower than measured on average, and it can be 1 eV narrower in an ionic crystal."], "values": {"band_gap_eV": 2.61, "gap_type": "direct", "valence_top_at": "Γ", "conduction_bottom_at": "Γ", "least_direct_gap_eV": 2.61, "band_gap_with_spin_orbit_eV": 2.46, "least_direct_gap_with_spin_orbit_eV": 2.46}, "structure": {"cell": {"a": 6, "b": 12.294, "c": 5.978}, "sites": [["La", "4a", 0.0025, 0.0953, 0], ["Ga", "4a", 0.0787, 0.3985, 0.4099], ["O", "4a", 0.2507, 0.9986, 0.7469], ["Se", "4a", 0.0068, 0.7795, 1.0021], ["Se", "4a", 0.0279, 0.4155, 1.0062]], "relaxed_in": "r²SCAN", "starting_structure": "a calculated one from the Materials Project"}, "ground_state": {"method": "r²SCAN", "program": "dft", "energy_above_hull_meV_per_atom": 0, "band_gap_eV": 2.07, "magnetic_order": "none"}, "run_times": {"this_property": ["HSE06 single point, 2 runs (20 atoms): 21 s (8 k-points) and 53 s (24 k-points) on 16 vCPUs (AMD EPYC).", "r²SCAN+SOC single point with band energies (20 atoms, 18 k-points, with a search for the band edges over many further k-points): 55 s on 16 vCPUs (AMD EPYC).", "HSE06+SOC single point with band energies (20 atoms, 8 k-points, bands at 1 k-point): 3.5 min on 32 vCPUs (AMD EPYC).", "Together these used 2.4 vCPU-hours."]}}